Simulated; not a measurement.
{"formula": "In6WO12", "space_group": "R-3", "property": "point defect", "of": {"defect": "F on O's site", "site": ["O", "18f", 0.0167, 0.1766, 0.8813]}, "method": {"name": "r²SCAN supercell at one k-point, searched from several starting structures in PBEsol, corrected for its size, and set against HSE06's band edges, with the energies of the states that are stable or nearly so from a larger supercell of 152 atoms", "program": "VASP 6.6.1, with our DFT code for the band edges and the permittivity, and pydefect 0.10.1 for the correction", "known_error": "Twenty donors' levels were 0.15 eV from measured ones on average, but the seven deeper than 0.1 eV were 0.4 off and the worst 1.4; formation energies were 0.5 eV off for Schottky and Frenkel pairs, nearly all in halides, and a like calculation of neutral oxygen vacancies was 0.8 eV off; those tests had no larger supercell."}, "notes": ["Only the nearest neighbours are listed, so longer bonds may be left out. An element's sites are numbered in the order in which the structure lists them. In such a compound of W, HSE06's gap may be too wide as well as too narrow, and the levels' depths err with it. The edges' error also passes into the formation energies of charged states, and of those with a shallow or localised carrier.", "The remaining notes are on the crystal's structure and ground state.", "The gap in r²SCAN is typically 20 to 30% too narrow, by our tests."], "caution": "Some of these results are doubtful; see the notes after them.", "structure": {"cell": {"a": 9.517, "c": 8.951}, "sites": [["In", "18f", 0.0331, 0.2492, 0.6442], ["W", "3a", 0, 0, 0], ["O", "18f", 0.0167, 0.1766, 0.8813], ["O", "18f", 0.0193, 0.2186, 0.3945]], "relaxed_in": "r²SCAN", "starting_structure": "a measured one from the Crystallography Open Database"}, "values": {"host_band_gap_eV": 3.7, "stable_charges": [1, 0], "further_charges_may_be_stable": true, "transition_levels": [{"charges": "+1/0", "above_valence_band_eV": 3.49, "below_conduction_band_eV": 0.21, "kind": "electron localised at the defect"}], "formation_energy_with_fermi_level_at_valence_band_top_eV": {"+1": -3.03, "0": 0.47}, "formation_energy_with_fermi_level_in_mid_gap_eV": -1.18, "growth_for_these_energies": {"favours_the_defect": "most", "chemical_potentials_from_elements_at_0_K_eV": {"F": -3.46, "O": -2.36}, "in_equilibrium_with": ["the phases into which the crystal would decompose, in its place", "solid In₂O₃ from the Materials Project", "solid In₂WO₆ (structure by analogy)", "solid W₉O₂₆ (structure by analogy)", "solid InOF from the Materials Project"]}, "unpaired_electrons": {"+1": 0, "0": 1}, "capture_of_a_carrier": {"charge_before": 0, "captures": "hole", "zero_phonon_line_eV": 3.49, "relaxation_energy_eV": 1.03, "mean_phonon_energy_meV": 67, "huang_rhys_factor": 15.5, "classical_barrier_to_nonradiative_capture_eV": 1.46, "emission_peak_if_radiative_eV": 2.46, "emission_width_at_300_K_eV": 0.67}}, "ground_state": {"method": "r²SCAN", "program": "our DFT code", "energy_above_hull_meV_per_atom": 7, "magnetic_order": "none"}, "notes_on_the_results": {"notes": ["Charges from +1 to −1 were calculated, in a supercell of 76 atoms whose images lie 9.5 Å apart. There, at one mean-value k-point, away from Γ, VASP relaxed 27 defect structures with PBEsol, and then, with r²SCAN, the best at each charge that the defect held. A relaxation stops, often at its first step in the second functional, once it is predicted to gain under 4 meV more in the first or 8 meV in the second, and that gain is counted. One that runs out of steps may have up to 50 meV left. The size correction (after Kumagai and Oba) uses a static permittivity of 18 to 45 by axis. Each of two sites of O had its own search through the charges. The numbers here are for the site O1, on which the defect costs least in r²SCAN, to within 0.05 eV, at a charge of 0.", "Aligned by the mean electrostatic potential, HSE06's valence-band top lies 0.75 eV below r²SCAN's, and its conduction-band bottom 0.24 eV above r²SCAN's, whose gap is 2.71 eV with the supercell's settings. These values leave out spin–orbit coupling, which hardly changes the ground state's gap. Unless it is said below, a deep level stays put while those edges move, so its depth changes by that edge's shift.", "With r²SCAN, VASP also relaxed the states that are stable or nearly so in a larger supercell, of 152 atoms whose images lie 12.5 Å apart, and corrected them likewise. That changed their energies by +0.04 eV at +1 and −0.04 eV at 0 with the electron trapped. The results include those changes, while the structures, the relaxation that follows a capture and any other state's energy are the first cell's. Counting from the valence-band top, the first cell alone gave (+1/0) at 3.58 eV.", "At the level (+1/0) the electron is localised on a single W (one with 1 F and 5 O neighbours). Its energy is taken from the orbital that it fills, in the distorted cell with that orbital empty, since r²SCAN would spread it out, and moves with the conduction-band bottom from r²SCAN to HSE06. It isn't known whether the defect can turn negative, since no starting structure put a second electron into the first one's distortion.", "At a charge of +1, it has 1 W at 2.17 Å, 2 In at 2.26 to 2.39 Å and 2 O at 2.62 Å, where O had 1 W at 1.93 Å, 2 In at 2.21 to 2.29 Å and 2 O at 2.66 Å. At a charge of 0 the defect has the localised electron. 70% of its orbital is on one W. The W's 5 bonds to O, of 1.80 to 1.93 Å, lengthen by between 0.00 and 0.12 Å, and its bond to F, of 2.17 Å, shortens by 0.02 Å.", "These energies put the crystal 7 meV per atom above its competing phases of other formulas, which is within the functional's error, so it is taken as level with them, which narrows the chemical potentials' range or fixes them.", "At a charge of 0 the defect can capture a hole from the valence-band top, which frees 3.49 eV. The atoms then move, by 2.6 amu^½ Å in mass-weighted distance, and give 1.03 eV to phonons, so the emission peaks at 2.46 eV. Of that relaxation, 0.33 eV is the correction for the cell's size, mostly for the ions' polarisation beyond it. The motion and its forces are only those within the cell. By the forces that set off that motion, the phonons' mean energy is 67 meV, and so the Huang–Rhys factor is 15. That makes the band 0.62 eV wide at half its height in the cold, and 0.67 eV at 300 K. The two states' parabolas cross 1.5 eV up, which is the classical barrier to capture without light. Any error in HSE06's gap passes into these energies. Stiff modes rule the phonons' mean energy, so the Huang–Rhys factor is a lower bound. The hole is taken from its band's edge, though by this method it first traps itself in this crystal, by 0.78 eV, which would lower the zero-phonon line by as much. In our tests in GaN, this method's emission peaks were 0.15 to 0.9 eV too low.", "At a charge of −1 the extra electrons spread widely from each of the search's usual starting structures that settled in PBEsol, whose conduction band lies too low. So four distorted starting structures were relaxed again at a k-point where that band lies 0.07 eV higher. None gave a settled structure with those electrons localised in the gap. A DX centre isn't ruled out.", "The levels on the other site are only for information, and are from r²SCAN's energies in the first supercell, counted from HSE06's valence-band top. On O2 it costs 0.33 eV more in mid-gap, and has (+1/0) at 3.48 eV.", "F₂ and O₂ are taken as no richer than at 1000 K and 1 bar, and all else is at 0 K. With the Fermi level less than 3.03 eV above the valence-band top its energy is below zero, so it would form until it had pushed the Fermi level back."]}, "run_times": {"this_property": ["Our DFT code, r²SCAN single point (19 atoms, 54 k-points): 5 s on 4 vCPUs (Intel Xeon 6975P-C).", "Our DFT code, HSE06 single point with band energies (19 atoms, 54 k-points, bands at 2 k-points): 58 s on 16 vCPUs (AMD EPYC).", "Our DFT code, r²SCAN single point with band energies (19 atoms, 100 k-points, bands at 4 k-points): 14 s on 4 vCPUs (Intel Xeon Platinum 8488C).", "Our DFT code, r²SCAN DFPT Γ-point phonons, permittivity and Born charges with their ground state (19 atoms, 81 k-points, further k-points of its own for the field's response): 52 s on 16 vCPUs (AMD EPYC).", "pydefect, finite-size charge corrections, 42 runs: 2 to 5 s each on 4 vCPUs, summing to 1.8 min.", "Its runs, timed or not, include those on the perfect crystal, and any on an element, but not those behind its hull of competing phases."]}}